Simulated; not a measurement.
{"material": "amorphous SiO₂/largely crystalline HfO₂ with an oxide layer of 50% Dy and 50% Ra, at 3.6×10¹⁴ cations/cm²", "family": "thinner and thicker dipole layers between amorphous silica and largely crystalline hafnia", "design": {"dopant": "Ra", "codopant": "Dy", "share": 50, "cations": 4}, "added_cations_1e14_per_cm2": {"Dy": 1.81, "Ra": 1.81}, "method": "Learned potentials made this structure. NEP89 quenched the two films, and PET-MAD relaxed them, and then, with every mass set to 25 u, melted the middle of the stack at 5000 K, held it at 3200 K for 4.5 ps, cooled it to 1400 K in 9 ps and then to 100 K, and relaxed it. r²SCAN in our DFT code at 500 eV (PAW, Γ point, dipole correction) then relaxed it for up to 12 steps, towards 0.12 eV/Å. Atoms tagged 0 stayed where the potentials put them, and those tagged 2 moved as one body. The undoped stacks' and crystalline oxides' values were calculated beforehand in our DFT code, with the same PAW files. A threshold shift is the vacuum step of a blank, which is the same stack with a layer of HfO₂, less this stack's. The learned potential is poor for open 4f shells, so it melted Y in place of Dy, and only the DFT relaxation tells the two apart. There Dy is trivalent, with its 4f electrons held in the core, so their levels are left out of the gap. The blank's layer has as many cations as this one. What HSE06 adds to the blank is taken from a blank with eight. No cell was tested for whether bonds still join the silica to the hafnia.", "check_against_measurements": "At this dose the method failed its check. With La, Al and Y, mean shifts from the blank were 0.165 V off, where predicting no shift gives 0.166, though the three came out in the measured order. From the stack with no layer, which wasn't the check's zero, they were 0.05 V off. The measured values were interpolated or scaled from other doses, and the other elements and quantities are unchecked at this one. Measured with Dy alone, in other stacks: about −0.25 V from a 1 nm cap, of which an unknown share reached the interface (Van Elshocht et al., Journal of Vacuum Science and Technology B 27, 209, 2009). No measured shift was compared for Ra.", "limits": "There is no silicon channel, gate metal or fixed charge, and the layer was put at the interface by hand. The potentials have no explicit long-range electrostatics. PET-MAD's energies favour large dipoles more than r²SCAN's do, so it probably exaggerates differences between layers. The slab's free faces can set its gap. The melt's height is fixed by an assumed volume for each oxide, which the added thickness mostly repeats.", "note": "This is one small glass. Its step scatters from glass to glass by 0.6 to 1.2 V, depending on the layer, so only the mean of many is a prediction. A state's shares are as our DFT code divides it among the atoms, and another division would give other shares.", "caution": "Some of these results are doubtful; see the notes after them.", "zero_of_the_shifts": "The blank only adds HfO₂ to HfO₂, which should shift nothing, yet its vacuum step lies 0.21 ± 0.05 V from that of the stack with no layer, for an unknown cause. So the zero of these shifts is unsure by about that much, and those from the blank were mostly more negative than the measured ones.", "threshold_shift_of_all_cells_V": {"mean": -0.518, "standard_error": 0.079, "cells": 128, "mean_from_the_stack_with_no_layer": -0.305}, "r2SCAN": {"vacuum_step_hafnia_less_silica_eV": -1.269, "slab_gap_eV": 3.738, "highest_filled_state_shares": {"O": 0.93, "Si": 0.04, "Hf": 0.02, "Dy": 0.0, "Ra": 0.01}, "lowest_empty_state_shares": {"O": 0.4, "Si": 0.0, "Hf": 0.6, "Dy": 0.0, "Ra": 0.0}, "threshold_shift_V": -0.616, "largest_force_left_eV_per_angstrom": 0.617, "dopants": {"Dy": {"effective_coordination_number": 5.71, "oxygen_bond_angstrom": 2.269, "share_of_its_oxygens_on_Si": 0.58, "share_of_its_oxygens_on_Hf": 0.75}, "Ra": {"effective_coordination_number": 6.16, "oxygen_bond_angstrom": 2.811, "share_of_its_oxygens_on_Si": 0.73, "share_of_its_oxygens_on_Hf": 0.45}}, "Si_O_Si_bridges": 43, "oxygens_on_one_Si": 10, "O_O_bonds": 0}, "structure_from_the_learned_potentials": {"cell_angstrom": [10.5, 10.5, 29.0], "elements": "O O Si O Si Si Si O O O O Si O O O O O O O Si O Si O Si O Si Si O O Si O Si O O O O O Si O O Si O Si Si O O Si O O O O Si Si O O O Si O Si O O O O O O O O Si O Si Si O Hf O O Hf O Hf O O Hf O Hf O O O O O Hf Hf O O Hf O O O O Hf O O Hf O O O O O O O Hf Hf O O O O Hf O Hf O Hf Hf O O Hf Hf Hf O O Hf O O Hf O Hf O O O O Hf O Hf O O O O O Dy O Dy O Ra O Ra O", "tags": "011100011011011010010101011011011011110001000101111110110001100010011101221111111222212112211211212112111122122121222221122211212222211122112121111111111", "positions_angstrom": [[1.367, 3.552, 9.37], [0.597, 4.035, 11.916], [7.072, 4.597, 9.752], [3.859, 3.402, 14.018], [2.68, 0.043, 7.575], [1.785, 3.06, 7.874], [7.221, 2.867, 6.259], [5.006, 0.656, 16.274], [8.793, 8.611, 11.231], [1.906, 1.447, 7.807], [3.734, 7.909, 11.021], [3.021, 6.643, 11.837], [5.672, 4.278, 8.962], [0.044, 8.356, 14.607], [2.601, 5.443, 10.814], [3.459, 10.0, 8.921], [2.044, 1.514, 13.658], [0.466, 3.497, 6.948], [2.461, 7.602, 8.9], [0.94, 1.674, 14.856], [6.526, 1.433, 5.857], [1.258, 8.426, 13.425], [8.234, 2.994, 7.611], [7.89, 9.953, 10.786], [9.153, 5.465, 6.881], [4.622, 5.006, 14.17], [5.927, 0.917, 12.649], [6.089, 9.77, 7.091], [6.593, 10.357, 11.638], [6.159, 10.207, 15.556], [8.081, 5.749, 9.199], [10.2, 9.533, 11.048], [0.063, 2.978, 14.398], [5.876, 3.805, 6.472], [10.421, 0.407, 15.111], [0.66, 9.499, 12.329], [6.725, 4.968, 11.352], [1.83, 4.015, 10.871], [10.291, 7.312, 8.194], [7.688, 7.738, 7.669], [4.943, 3.433, 7.782], [1.503, 9.403, 16.587], [8.811, 6.591, 8.002], [9.366, 3.856, 6.728], [3.839, 0.305, 6.427], [3.994, 5.99, 13.0], [5.399, 0.698, 6.824], [2.885, 2.944, 11.51], [8.683, 3.61, 12.841], [6.184, 4.728, 14.125], [2.608, 8.768, 14.186], [10.188, 4.169, 13.263], [7.454, 3.548, 11.818], [5.242, 8.067, 8.881], [7.846, 3.22, 10.253], [1.787, 1.845, 16.225], [3.756, 8.474, 9.453], [8.5, 3.417, 5.339], [6.584, 8.789, 8.259], [4.331, 1.091, 12.566], [10.032, 5.571, 13.91], [1.533, 9.385, 7.278], [3.312, 3.668, 7.572], [7.314, 9.8, 9.308], [6.349, 0.408, 14.091], [0.505, 9.265, 9.671], [5.182, 1.82, 8.014], [0.048, 9.424, 15.875], [6.514, 2.399, 12.438], [3.266, 2.261, 12.911], [1.046, 8.33, 8.457], [9.248, 0.394, 10.899], [8.419, 9.704, 22.127], [4.921, 0.64, 23.654], [8.49, 6.949, 19.696], [1.626, 0.352, 18.069], [1.367, 9.463, 19.647], [4.805, 5.376, 18.142], [10.19, 1.07, 18.007], [8.402, 1.648, 19.732], [10.142, 2.61, 19.528], [10.166, 5.572, 21.845], [1.414, 4.453, 22.131], [3.169, 0.316, 21.842], [3.167, 5.564, 21.836], [8.668, 9.463, 19.878], [10.169, 0.321, 21.834], [6.71, 1.333, 18.092], [1.411, 5.409, 18.465], [6.668, 7.04, 23.227], [1.416, 0.638, 23.655], [4.178, 5.54, 15.664], [5.054, 0.158, 18.485], [1.414, 3.08, 23.605], [8.25, 5.082, 16.359], [10.29, 4.057, 18.127], [4.913, 3.082, 23.609], [8.636, 5.454, 18.192], [3.166, 3.038, 21.649], [4.958, 1.633, 19.953], [6.611, 2.796, 19.497], [8.416, 5.892, 23.661], [3.042, 6.661, 17.833], [1.523, 4.207, 20.062], [1.426, 6.907, 19.858], [3.378, 1.396, 18.103], [10.167, 8.295, 21.648], [6.667, 8.293, 21.644], [6.614, 7.803, 19.566], [10.168, 7.042, 23.233], [4.918, 5.89, 23.65], [4.795, 6.842, 19.688], [10.169, 3.045, 21.647], [8.221, 4.183, 19.798], [3.169, 7.037, 23.224], [3.168, 8.29, 21.64], [10.169, 1.788, 23.229], [6.669, 0.321, 21.837], [6.669, 1.786, 23.232], [3.209, 2.803, 19.626], [1.471, 1.688, 19.71], [8.419, 0.639, 23.655], [1.418, 9.704, 22.126], [3.168, 1.787, 23.233], [10.188, 8.059, 19.443], [4.887, 4.234, 19.942], [8.417, 8.334, 23.6], [3.168, 8.048, 19.519], [4.917, 8.332, 23.598], [8.42, 3.08, 23.602], [4.917, 4.449, 22.13], [6.669, 5.568, 21.839], [8.418, 4.456, 22.132], [3.541, 9.306, 17.943], [5.677, 3.6, 17.59], [6.609, 9.247, 18.231], [1.42, 8.332, 23.599], [4.919, 9.703, 22.126], [4.861, 9.37, 20.082], [8.332, 0.074, 18.171], [1.42, 5.891, 23.656], [3.014, 4.055, 17.946], [6.663, 3.042, 21.651], [10.336, 6.619, 17.926], [6.622, 6.278, 18.095], [3.882, 2.666, 16.33], [1.611, 7.115, 12.515], [3.518, 8.109, 15.978], [9.591, 9.096, 17.185], [7.91, 6.856, 14.546], [7.646, 10.452, 16.144], [7.77, 2.826, 15.479], [5.58, 8.7, 15.482]]}, "structure_after_r2SCAN": {"cell_angstrom": [10.5, 10.5, 29.0], "elements": "O O Si O Si Si Si O O O O Si O O O O O O O Si O Si O Si O Si Si O O Si O Si O O O O O Si O O Si O Si Si O O Si O O O O Si Si O O O Si O Si O O O O O O O O Si O Si Si O Hf O O Hf O Hf O O Hf O Hf O O O O O Hf Hf O O Hf O O O O Hf O O Hf O O O O O O O Hf Hf O O O O Hf O Hf O Hf Hf O O Hf Hf Hf O O Hf O O Hf O Hf O O O O Hf O Hf O O O O O Dy O Dy O Ra O Ra O", "tags": "011100011011011010010101011011011011110001000101111110110001100010011101221111111222212112211211212112111122122121222221122211212222211122112121111111111", "positions_angstrom": [[1.367, 3.552, 9.37], [0.532, 4.135, 11.816], [6.992, 4.704, 9.816], [3.993, 3.686, 13.841], [2.68, 0.043, 7.575], [1.785, 3.06, 7.874], [7.221, 2.867, 6.259], [5.235, 1.216, 16.08], [8.794, 9.054, 11.395], [1.906, 1.447, 7.807], [3.76, 8.036, 11.017], [2.954, 6.861, 11.847], [5.672, 4.278, 8.962], [0.194, 8.86, 14.601], [2.456, 5.649, 10.867], [3.459, 10.0, 8.921], [2.07, 1.904, 13.535], [0.466, 3.497, 6.948], [2.461, 7.602, 8.9], [1.034, 2.169, 14.762], [6.526, 1.433, 5.857], [1.364, 8.914, 13.366], [8.234, 2.994, 7.611], [7.967, 10.331, 10.661], [9.153, 5.465, 6.881], [4.756, 5.243, 13.986], [6.034, 1.249, 12.63], [6.089, 9.77, 7.091], [6.726, 11.048, 11.359], [6.373, 10.645, 15.494], [8.081, 5.749, 9.199], [10.244, 9.826, 10.982], [0.085, 3.414, 14.32], [5.876, 3.805, 6.472], [10.518, 0.922, 15.054], [0.715, 9.939, 12.25], [6.484, 5.358, 11.271], [1.801, 4.159, 10.829], [10.291, 7.312, 8.194], [7.688, 7.738, 7.669], [4.943, 3.433, 7.782], [1.662, 10.055, 16.496], [8.811, 6.591, 8.002], [9.366, 3.856, 6.728], [3.839, 0.305, 6.427], [3.936, 6.249, 12.999], [5.399, 0.698, 6.824], [2.958, 3.17, 11.401], [8.613, 4.287, 12.907], [6.327, 5.095, 13.727], [2.73, 9.345, 14.042], [10.23, 4.576, 13.169], [7.212, 4.096, 12.114], [5.242, 8.067, 8.881], [7.673, 3.438, 10.603], [1.96, 2.431, 16.072], [3.756, 8.474, 9.453], [8.5, 3.417, 5.339], [6.584, 8.789, 8.259], [4.426, 1.341, 12.538], [10.345, 6.022, 13.734], [1.533, 9.385, 7.278], [3.312, 3.668, 7.572], [7.314, 9.8, 9.308], [6.534, 0.375, 13.872], [0.505, 9.265, 9.671], [5.182, 1.82, 8.014], [0.187, 9.97, 15.829], [6.527, 2.786, 12.836], [3.364, 2.523, 12.809], [1.046, 8.33, 8.457], [9.382, 0.67, 10.521], [8.649, 10.414, 21.979], [5.151, 1.349, 23.506], [8.732, 7.635, 19.535], [1.847, 1.047, 17.978], [1.581, 10.162, 19.569], [5.061, 6.028, 17.976], [10.4, 1.754, 17.888], [8.618, 2.332, 19.598], [10.35, 3.31, 19.384], [10.396, 6.282, 21.697], [1.644, 5.163, 21.983], [3.399, 1.026, 21.694], [3.397, 6.273, 21.688], [8.892, 10.157, 19.776], [10.399, 1.031, 21.686], [6.935, 1.999, 17.943], [1.646, 6.091, 18.29], [6.898, 7.749, 23.079], [1.646, 1.348, 23.507], [4.48, 5.529, 15.567], [5.28, 0.854, 18.359], [1.644, 3.79, 23.457], [8.435, 5.671, 16.207], [10.547, 4.733, 17.975], [5.143, 3.791, 23.461], [8.879, 6.124, 17.994], [3.396, 3.747, 21.501], [5.192, 2.324, 19.82], [6.838, 3.485, 19.352], [8.646, 6.602, 23.513], [3.292, 7.347, 17.573], [1.754, 4.921, 19.915], [1.673, 7.599, 19.67], [3.608, 2.097, 17.971], [10.397, 9.005, 21.5], [6.897, 9.003, 21.496], [6.843, 8.452, 19.433], [10.398, 7.752, 23.085], [5.148, 6.6, 23.502], [4.991, 7.529, 19.505], [10.399, 3.755, 21.499], [8.482, 4.858, 19.638], [3.398, 7.746, 23.076], [3.398, 8.999, 21.492], [10.399, 2.498, 23.081], [6.899, 1.03, 21.689], [6.899, 2.496, 23.084], [3.438, 3.505, 19.491], [1.696, 2.398, 19.565], [8.649, 1.348, 23.507], [1.648, 10.413, 21.978], [3.398, 2.496, 23.085], [10.4, 8.753, 19.267], [5.101, 4.94, 19.807], [8.647, 9.043, 23.452], [3.389, 8.739, 19.387], [5.147, 9.041, 23.45], [8.65, 3.79, 23.454], [5.147, 5.158, 21.982], [6.899, 6.278, 21.691], [8.648, 5.165, 21.984], [3.679, 10.068, 17.86], [5.952, 4.243, 17.538], [6.833, 9.928, 18.154], [1.65, 9.042, 23.451], [5.149, 10.412, 21.978], [5.065, 10.062, 19.942], [8.548, 0.74, 18.079], [1.65, 6.601, 23.508], [3.232, 4.725, 17.821], [6.893, 3.751, 21.503], [10.574, 7.288, 17.763], [6.858, 6.926, 17.988], [4.049, 3.326, 16.191], [1.652, 7.556, 12.514], [3.63, 8.948, 15.924], [9.804, 9.704, 17.208], [8.134, 7.294, 14.177], [7.848, 11.027, 16.037], [7.867, 3.302, 15.433], [5.761, 9.149, 15.634]]}, "notes_on_the_results": {"known_limit": "Where our DFT code holds a lanthanide's 4f shell in the core, it uses pslibrary's PAW files with an added f projector. That projector was set by agreement with VASP, so a repeat in VASP isn't wholly independent. "}, "run_times": ["melt and quench of 2 cells with the learned potential PET-MAD, 64 runs (153 atoms): 2,595 to 5,361 s each on 4 vCPUs (AMD EPYC, Intel Xeon).", "r²SCAN relaxation in our DFT code, 128 runs (153 atoms): 208 to 2,687 s each on 16 vCPUs (AMD EPYC, Intel Xeon).", "HSE06 single point in our DFT code, 4 runs (153 atoms): 413 to 945 s each on 16 vCPUs (AMD EPYC, Intel Xeon)."]}